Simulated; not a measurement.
{"formula": "BaAl4Se7", "space_group": "Pc", "property": "an insulator's quasiparticle gap, with spin–orbit coupling", "method": {"name": "G₀W₀ with spin–orbit coupling, starting from the crystal as relaxed in r²SCAN+rVV10", "program": "dft", "run_in": "G₀W₀ with spin–orbit coupling", "as_run": ["G₀W₀ from r²SCAN, by the DFT code, on the structure that r²SCAN+rVV10 relaxed in the DFT code, with the screening's full dependence on frequency and without phonons. Each band edge is then moved as spin–orbit coupling moves it in r²SCAN."], "by_quantity": ["band gap, least direct gap: G₀W₀ from r²SCAN, plus r²SCAN's shift by spin–orbit coupling"], "in_general": "One step of many-body perturbation theory corrects the band edges, usually r²SCAN's. With elements beyond Ni, each then moves as spin–orbit coupling moves it in r²SCAN. Excitons and phonons are left out. On 23 heavy-atom crystals it missed measured gaps by 0.2 eV on average and 0.9 at worst, mostly too wide. Beyond those, CsF's was 0.8 too narrow. Copper's filled d levels make gaps about 1 eV too narrow, probably partly because our basis is incomplete. The DFT code calculates the quasiparticle levels, and r²SCAN's with and without the coupling. Our own scripts extrapolate the first in plane waves and k-points, interpolate them onto the crystal's denser bands, and add the coupling's effect.", "caveats": ["No parameter was fitted to measurement, but r²SCAN is G₀W₀'s usual start here because it came nearest to measured gaps in tests, which may have included this crystal."]}, "notes": ["G₀W₀ from r²SCAN, by the DFT code, on the structure that r²SCAN+rVV10 relaxed in the DFT code, with the screening's full dependence on frequency and without phonons. Each band edge is then moved as spin–orbit coupling moves it in r²SCAN."], "structure": {"cell": {"a": 7.652, "b": 6.523, "c": 14.704, "beta": 121.17}, "sites": [["Ba", "2a", 0, 0.1444, 0], ["Al", "2a", 0.0739, 0.3452, 0.3184], ["Al", "2a", 0.3296, 0.1345, 0.8209], ["Al", "2a", 0.559, 0.338, 0.3051], ["Al", "2a", 0.5652, 0.4882, 0.0445], ["Se", "2a", 0.0025, -0.0003, 0.2673], ["Se", "2a", 0.2393, 0.394, 0.5025], ["Se", "2a", 0.2402, 0.4791, 0.739], ["Se", "2a", 0.4703, 0.0125, 0.2253], ["Se", "2a", 0.5596, 0.1358, 0.0061], ["Se", "2a", 0.7481, 0.4745, 0.7401], ["Se", "2a", 0.7788, 0.3522, 0.4913]], "relaxed_in": "r²SCAN+rVV10", "starting_structure": "a measured one from the Crystallography Open Database"}, "values": {"band_gap_by_G₀W₀_plus_r²SCAN's_shift_by_spin–orbit_coupling_in_eV": 4.11, "least_direct_gap_by_G₀W₀_plus_r²SCAN's_shift_by_spin–orbit_coupling_in_eV": 4.11, "excess_of_the_least_direct_gap_over_the_band_gap_by_G₀W₀_plus_r²SCAN's_shift_by_spin–orbit_coupling_in_eV": 0}, "notes_on_the_results": {"notes": ["Band gap in G₀W₀, with spin–orbit coupling: 4.11 eV, direct, at the zone-boundary point k = (0, 0.5, 0). Here k is in the reciprocal axes of the conventional cell. Without the coupling the band gap is 4.12 eV. The steps and the error that follow are of that gap.", "In r²SCAN without rVV10, G₀W₀'s two edge states lie 2.92 eV apart. With bare exact exchange in place of r²SCAN's exchange and correlation they would lie 9.2 eV apart, so screening takes back 5.1 eV. The quasiparticles' weights Z are 0.78 at the top and 0.81 at the bottom.", "Convergence: 8 k-points, with the screening and the empty bands cut off at 100 eV, give an unconverged 3.83 eV. Extrapolating the mesh, from 4 and 8 points, changes that by +0.06 eV. Extrapolating the basis, by runs with harder PAW files and cutoffs of up to 260 eV on a coarser mesh, and by a remainder that is fitted to higher cutoffs in small cells, changes it by +0.23 eV. The numerical error is about ±0.08 eV, mostly from the basis."], "on_the_method": {"caveats": ["The numerical error is about ±0.08 eV, mostly from the basis."], "uncertainty_of_the_calculation": {"band gap": "0.08 eV"}}}, "run_times": {"this_calculation": ["G₀W₀@r²SCAN quasiparticle energies with their ground state, 4 runs (24 atoms): from 23 s (2 k-points, 1,700 bands, 105 eV screening cutoff) to 3.7 min (2 k-points, 3,189 bands, 165 eV screening cutoff) on 16 vCPUs, summing to 7.4 min.", "G₀W₀@r²SCAN quasiparticle energies with their ground state (24 atoms, 2 k-points, 1,560 bands, 100 eV screening cutoff): 40 s on 4 vCPUs (AMD EPYC).", "G₀W₀@r²SCAN quasiparticle energies with their ground state (24 atoms, 2 k-points, 6,145 bands, 260 eV screening cutoff): 4.6 min on 60 vCPUs (AMD EPYC).", "r²SCAN+rVV10 single point with band energies (24 atoms, 18 k-points, bands at 1 k-point): 17 s on 4 vCPUs (AMD EPYC).", "r²SCAN single point (24 atoms, 18 k-points): 17 s on 4 vCPUs (AMD EPYC).", "r²SCAN single point (24 atoms, 64 k-points): 26 s on 16 vCPUs (AMD EPYC).", "r²SCAN single point with band energies (24 atoms, 18 k-points, bands at 55 k-points): 29 s on 16 vCPUs (AMD EPYC).", "r²SCAN single point with band energies (24 atoms, 18 k-points, bands at 5 k-points): 19 s on 4 vCPUs (AMD EPYC).", "r²SCAN+SOC single point with band energies (24 atoms, 18 k-points, with a search for the band edges over many further k-points): 47 s on 16 vCPUs (AMD EPYC).", "Together these used 7.1 vCPU-hours."]}}